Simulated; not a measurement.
{"formula": "CuPdS4", "space_group": "P-1", "property": "magnetic ground state among collinear orders", "method": {"name": "r²SCAN+rVV10", "program": "dft", "known_error": "On metals with no moment on V to Ni or in an f shell in our tests, it told rightly whether a magnet has a net moment or is an antiferromagnet in 4 of 7, gave moments to 7 of 18 that have no magnetic order, and made weak magnets' moments several times too large. Its competing phases and elements may have used any of our builds. Put on one zero, their energies agreed within 0.13 meV per atom in nine of ten, but about one magnetic run in fifty ended in another state."}, "structure": {"cell": {"a": 4.903, "b": 5.554, "c": 8.702, "alpha": 90.69, "beta": 103.97, "gamma": 91.63}, "sites": [["Cu", "2i", 0.1303, 0.5125, 0.7107], ["Pd", "1a", 0, 0, 0], ["Pd", "1f", 0.5, 0, 0.5], ["S", "2i", 0.0228, 0.1128, 0.7455], ["S", "2i", 0.1008, 0.3956, 0.0926], ["S", "2i", 0.3278, 0.3906, 0.5049], ["S", "2i", 0.3421, 0.8938, 0.7242]], "relaxed_in": "r²SCAN+rVV10", "starting_structure": "a calculated one from the Alexandria database"}, "values": {"magnetic_order": "none", "kind_of_order_is_decided_in_this_method": true, "net_moment_μB_per_formula_unit": 0.0}, "ground_state": {"method": "r²SCAN+rVV10", "program": "dft", "energy_above_hull_meV_per_atom": 70}, "notes_on_the_results": {"notes": ["The crystal's relaxation began in space group C2/c with 12 atoms in the primitive cell, and didn't keep that symmetry.", "No lower state came from starting with parallel or opposed spins."]}}